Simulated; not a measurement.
{"formula": "CuAu2Zn6", "space_group": "C2/m", "property": "orbital make-up of the electronic states", "method": {"name": "r²SCAN, with Löwdin's projections of the states", "program": "our DFT code", "known_error": "In our tests on 61 crystals, our DFT code and VASP agreed within 0.05 eV on a centre and 1 point on a share nine times in ten, but another choice of orbitals often changes a share by 10 to 60% of itself, and typically moves a centre by 0.1 eV, or by 0.3 for an early metal's d and 0.7 for a metal's p."}, "notes": ["Our DFT code projects the states on free atoms' orbitals, made orthogonal by Löwdin's method, and our own script averages over energy, so counts and shares are approximate.", "A shell's centre is the mean energy of the middle 80% of its filled states, over all its element's atoms, and its marks are the means around their 10% and 90% points. Its count includes its share of the bonds, so a formally empty shell has one too.", "In our tests against measurement (in arXiv:1505.05245 and arXiv:2007.11150), r²SCAN put the d states of Zn and Cd 1.6 to 3.2 eV too high.", "Energies are from the Fermi level, and states are counted down to −12 eV, or −17 for Zn 3d. A shell may have gaps between its marks, so its centre is a mean and needn't be a level. Weight in a distant band can pull a mark far out, and the centre too.", "Densities of states are of both spins, and are converged to about 5%, except beside narrow peaks and in dips. Those at the Fermi level are averaged over about 0.1 eV, so beside a steep edge they take in its tail.", "These states are calculated without spin–orbit coupling, which would split Au 5d."], "caution": "Some of these results are doubtful; see the notes after them.", "values": {"filled_shells": {"Cu 3d": {"electrons_per_atom": 9.8, "centre_eV": -3.18, "lower_mark_eV": -4.5, "upper_mark_eV": -2.5}, "Au 5d": {"electrons_per_atom": 9.8, "centre_eV": -5.62, "lower_mark_eV": -7.6, "upper_mark_eV": -4.1}, "Zn 3d": {"electrons_per_atom": 10.0, "centre_eV": -8.04, "lower_mark_eV": -8.7, "upper_mark_eV": -7.2}}, "states_at_the_fermi_level_per_eV_per_atom": 0.22, "mean_states_per_eV_per_atom_in_ranges_from_the_fermi_level": {"−1.5 to 0 eV": 0.25, "−0.3 to 0 eV": 0.22, "0 to 0.3 eV": 0.23, "0 to 1.5 eV": 0.26}, "shares_at_the_fermi_level_percent": {"Au 5d": 5, "Cu 3d": 3, "Zn 3d": 1, "the rest": 90}, "states_at_the_fermi_level_per_eV_per_atom_of_its_element": {"Cu 3d": 0.067, "Au 5d": 0.047, "Zn 3d": 0.005}}, "structure": {"cell": {"a": 8.573, "b": 3.837, "c": 8.238, "beta": 107.21}, "sites": [["Cu", "2a", 0, 0, 0], ["Au", "4i", 0.3262, 0, 0.7766], ["Zn", "4i", 0.0029, 0, 0.331], ["Zn", "4i", 0.338, 0, 0.1049], ["Zn", "4i", 0.339, 0, 0.4468]], "relaxed_in": "r²SCAN", "starting_structure": "a calculated one from the Alexandria database"}, "ground_state": {"method": "r²SCAN", "program": "our DFT code", "energy_above_hull_meV_per_atom": 39, "magnetic_order": "none"}, "notes_on_the_results": {"notes": ["Within 1.5 eV of the Fermi level the density of states, per eV and atom and averaged over about 0.1 eV, is highest (0.31) at +1.35 eV. Within 1.5 eV of the Fermi level it is lowest (0.22) at the Fermi level.", "The rest of the states lies in shells that aren't named, such as most elements' outer s, or in no orbital, as between the atoms. At the Fermi level it is so large that the named shells are a poor description. Most metals' empty p shells aren't projected on, so their neighbours' counts and shares take in part of that weight."]}, "run_times": {"this_property": ["Our DFT code, r²SCAN single point with density of states (9 atoms, 500 k-points, 3,249-point k-mesh for the density of states): 42 s on 16 vCPUs (AMD EPYC)."]}}